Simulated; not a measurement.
{"formula": "RbLiSr2I6", "space_group": "R3", "property": "relaxed structure and formation energy", "method": {"name": "r²SCAN+rVV10", "program": "our DFT code"}, "notes": ["A learned potential took the relaxation's first steps, and DFT finished it. No distortion of lower symmetry was looked for, except any that an order of spins or orbitals brings, so the crystal may be unstable against one.", "The values with spin–orbit coupling rest on a further run, with no atom moved. All the others leave it out. In our tests on six compounds, our DFT code and VASP differed by 0.01 eV per atom on average in the coupling's effect on the formation energy.", "The hull is built from a list of measured and predicted phases of these elements, in the same method. Most of those were relaxed by a learned potential and then loosely by DFT, which in a few left the potential's cell as it was.", "A label such as Sr1 counts that element's sites, in the structure's order.", "The formation energy is relative to bcc Rb, bcc Li, fcc Sr (ferromagnetic in r²SCAN+rVV10, unlike the real metal; the moments lower that metal by about 8 meV per Sr atom) and solid I₂.", "Our list of phases has no other structure of this formula, so none was compared.", "The gap of a halide in r²SCAN+rVV10 is typically 25 to 35% too narrow, by our tests.", "With spin–orbit coupling a gap in r²SCAN+rVV10 is usually too narrow, so it needn't be nearer the real one than the gap without."], "values": {"formation_energy_eV_per_atom": -1.736, "energy_above_hull_meV_per_atom": 68, "cohesive_energy_eV_per_atom": 3.24, "band_gap_eV": 4.62, "gap_is_direct": true, "least_direct_gap_eV": 4.62, "density_g_per_cm3": 3.91, "volume_Å3_per_atom": 43.72, "magnetic_order": "none", "formation_energy_with_spin_orbit_eV_per_atom": -1.719, "band_gap_with_spin_orbit_eV": 4.32, "least_direct_gap_with_spin_orbit_eV": 4.32, "dimensions_of_bonding": 3, "is_polar": true, "nearest_neighbours_Å": {"Li–I": 3.04, "Sr–I": 3.23, "Rb–I": 3.48}, "neighbours": {"Rb": "6 I (3 at 3.48 and 3 at 3.71 Å) [RbI₆ octahedron, angles 79 to 106°]", "Li": "6 I (3 at 3.04 and 3 at 3.14 Å) [LiI₆ octahedron, angles 85 to 96°]", "Sr1": "6 I (3 at 3.27 and 3 at 3.30 Å) [SrI₆ octahedron, angles 77 to 99°]", "Sr2": "6 I (3 at 3.23 and 3 at 3.30 Å) [SrI₆ octahedron, angles 80 to 96°]", "I1": "1 Li at 3.14 Å, 2 Sr at 3.27 and 3.30 Å and 1 Rb at 3.71 Å", "I2": "1 Li at 3.04 Å, 2 Sr at 3.23 and 3.30 Å and 1 Rb at 3.48 Å"}, "lowest_mixture_of_other_formulas": [{"formula": "RbSr2I5", "space_group": "P2_1/c", "share_of_atoms": 0.8, "formation_energy_eV_per_atom": -1.914, "structure_is_from": "the Materials Project"}, {"formula": "LiI", "space_group": "Fm-3m", "share_of_atoms": 0.2, "formation_energy_eV_per_atom": -1.365, "structure_is_from": "the Materials Project"}], "energy_above_that_mixture_meV_per_atom": 68}, "structure": {"cell": {"a": 8.25, "c": 22.251}, "sites": [["Rb", "3a", 0, 0, 0], ["Li", "3a", 0, 0, 0.4777], ["Sr", "3a", 0, 0, 0.2899], ["Sr", "3a", 0, 0, 0.8039], ["I", "9b", 0.0119, 0.3263, 0.5539], ["I", "9b", 0.0258, 0.6232, 0.0595]], "relaxed_in": "r²SCAN+rVV10", "before_relaxation": {"source": "a calculated one from the Alexandria database", "space_group": "R3", "cell": {"a": 8.408, "c": 22.611}, "sites": [["Rb", "3a", 0, 0, 0], ["Li", "3a", 0, 0, 0.4724], ["Sr", "3a", 0, 0, 0.2873], ["Sr", "3a", 0, 0, 0.8018], ["I", "9b", 0.0111, 0.334, 0.551], ["I", "9b", 0.0283, 0.6195, 0.0579]]}}, "notes_on_the_results": {"notes": ["Through its 6 I, Li shares a face with 1 Sr, edges with 3 Sr, and corners with 3 Sr. Through its 6 I, Sr1 shares a face with 1 Li, and corners with 3 Li and 6 Sr (Sr–I–Sr 126 to 145°). Through its 6 I, Sr2 shares edges with 3 Li, and corners with 6 Sr (Sr–I–Sr 126 to 145°). That count leaves out Rb.", "No moments survive from a start with parallel spins.", "The band gap is direct, at Γ."], "on_the_method": {"known_error": "On compounds with a large volume per atom in our tests, it missed measured formation enthalpies by 0.06 eV per atom and volumes by 1.7% on average. Its competing phases and elements may have used any of our builds. Put on one zero, their energies agreed within 0.13 meV per atom in nine of ten, but about one magnetic run in fifty ended in another state."}}, "run_times": {"relaxation_and_ground_state": ["The learned potential PET-MAD, first guess at the structure, which DFT may not use (10 atoms): 9 s on 4 vCPUs (AMD EPYC).", "Our DFT code, r²SCAN+rVV10 single point, 2 runs (10 atoms): 4 s (16 k-points) and 21 s (25 k-points, spin-polarised) on 4 vCPUs.", "Our DFT code, r²SCAN+rVV10 relaxation, 2 runs (10 atoms): 6 s (98 k-points, 2 steps) and 7 s (25 k-points, 6 steps) on 16 vCPUs.", "Our DFT code, r²SCAN+rVV10 single point with band energies (10 atoms, 25 k-points, bands at 43 k-points): 8 s on 16 vCPUs (AMD EPYC).", "Our DFT code, r²SCAN+rVV10 single point with band energies (10 atoms, 25 k-points, bands at 3 k-points): 9 s on 4 vCPUs (AMD EPYC).", "Our DFT code, r²SCAN+rVV10+SOC single point with band energies, 2 runs (10 atoms, 16 k-points): 8 s (bands at 8 k-points) and 12 s (with a search for the band edges over many further k-points) on 16 vCPUs.", "Together these used 14 vCPU-minutes."]}}